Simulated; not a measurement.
{"property": "adsorption energy", "adsorbate": "HF", "adsorbate_name": "hydrogen fluoride", "adsorbate_formula": "HF", "surface": "bare RuAl(110)", "series": ["Adsorption of the hydrides of C, N, O and F on bare RuAl(110), changing the element", "Adsorption of the hydrogen halides on bare RuAl(110), changing the halogen", "Adsorption of fluorinating gases on bare RuAl(110), changing the gas", "Adsorption of HF on bare silicides and aluminides, changing the compound"], "definition": "The energy of the slab with one adsorbate, less those of the relaxed clean slab and the free adsorbate, so that a negative one means binding. It has no zero-point, thermal or spin–orbit term.", "method": "Plane-wave PAW DFT, with a dipole correction and Gaussian smearing of 0.2 eV, extrapolated to none. r²SCAN+rVV10 relaxed the slabs at a cutoff of 570 eV with a shifted 2×2 mesh, and their energies are single points with a Γ-centred 3×3 mesh. rev-vdW-DF2 and vdW-DF2 each relaxed the lowest structure and its references again, with no search of its own (so a looser form may be lower in it) and with the slab scaled to its own lattice, at 510 eV (570 for vdW-DF2). The free adsorbate is in a box, at Γ with 0.01 eV of smearing. The DFT code's cutoffs are the middle of a smooth edge, and its single points have its search for lower electronic states. The slab's runs have no spin, though r²SCAN+rVV10 would lower the clean one's free energy at this smearing by 0.04 eV by making it magnetic, which is probably an artefact.", "slab": "The slab was cut from the bulk crystal, with 4 atomic layers. The lowest 2 are held at the bulk's places. Its cell has 32 Ru and 32 Al, and one adsorbate on one side, which is 1.00 per nm².", "search": "The learned potential PET-MAD with D3 and another learned potential proposed poses from 208 starts and 24 further moves. DFT took a few steps in 12 trials, and went on to relax 4. The search was for the whole molecule, and didn't look for its reactions, whose products may lie much lower. Starts were put in contact, so a barrier may lie between the gas and a structure here.", "known_errors": "Against 16 measured energies of NH₃ and small organic molecules on Cu, Ag, Au and Pt, r²SCAN+rVV10 failed our check. It missed them by 0.22 eV on average (31% of their mean), always binding too strongly, and changes between like cases by 0.22 eV (42%). The other methods' errors in the energies were 11% in rev-vdW-DF2, 34% in vdW-DF2 and 55% in RPBE (4 cases). None of those adsorbates had F. Against the RPA on its own structures, on Cu, Ru, Mo and TiN, r²SCAN+rVV10 bound molecules more strongly by 0.42 eV on average (44%, in 38 cases), and atoms and radicals by 0.45 eV (12%, in 17). rev-vdW-DF2 did so by 21% and 13%. In 70 random cases, two searches that were at least as thorough as this one differed by over 0.05 eV in five (by up to 1.2 eV, or about 50%), and in a sixth only one of them found a minimum with the molecule whole. So a lower structure is missed in a few per cent or more. In 25 cases, 1.3 to 2 times the area moved the energy by 0.02 eV on average (1%), and 0.19 at most. On ten metallic faces two more held layers moved CO's and O's energies by 0.06 eV on average (2%), and by 0.13 at most.", "adsorption_energy_eV": {"r²SCAN+rVV10": -0.35, "rev-vdW-DF2": -0.26, "vdW-DF2": -0.22}, "agreement": "The 3 functionals agree on the sign. They span 0.13 eV, or 37% of r²SCAN+rVV10's value.", "lower_product_from_another_start": {"about": "So in r²SCAN+rVV10 the whole adsorbate is at best metastable. The barrier to this wasn't calculated and may be high, and other products may lie lower.", "binding": "It is split into F (bonded to the surface's Al and Ru) and H (bonded to the surface's Ru). Within the adsorbate 1 F–H bond opened.", "energy_from_the_same_zero_eV": {"r²SCAN+rVV10": -1.82, "rev-vdW-DF2": -1.54, "vdW-DF2": -1.53}}, "in_r²SCAN+rVV10": {"geometry": {"about": "A bond here is a distance within 0.4 Å of the sum of two covalent radii, or 0.3 Å with H, and a partial one within about 0.7 Å.", "binding": "Its F is near enough to the surface's Ru for a long or partial bond.", "bonds_to_the_surface": {"adsorbate F to surface Ru": {"ang": [2.54], "bond_index_ICOBI": [0.08]}}, "height_of_its_lowest_F_over_the_outermost_Al_and_Ru_ang": 2.56, "its_most_changed_bonds_free_and_adsorbed_ang": {"F–H": [[0.921, 0.948]]}, "largest_move_in_the_slab_but_for_H_ang": {"Ru": 0.05}, "shortest_distance_to_its_periodic_images_ang": 9.86}, "parts_of_the_energy_eV": {"straining_the_slab": 0.01, "straining_the_adsorbate": 0.02, "joining_the_two_in_those_shapes": -0.38}, "rVV10's_term_within_the_whole_eV": -0.08, "bader_charges_e": {"net_on_the_adsorbate's_atoms": -0.07, "at_its_closest_bonds_before_and_after": {"adsorbate F": [-0.72, -0.75], "surface Ru": [-1.84, -1.73]}}, "dipole_of_the_free_adsorbate_debye": 1.79, "work_function_clean_and_covered_eV": [4.82, 4.97], "d_band_centre_of_the_clean_site_from_the_fermi_level_eV": {"Ru": -0.92}, "vibrations": {"about": "Harmonic and unscaled. The slab is fixed. Modes against the surface are rough, and those under 100 cm⁻¹ aren't listed.", "free_per_cm": [4092], "adsorbed_per_cm": [3482, 451, 322, 126], "change_of_zero_point_energy_on_adsorption_eV": 0.03}, "other_relaxed_structures": [{"binding": "No atom of it is within bonding distance of the surface, and it has no ordinary hydrogen bond.", "energy_from_the_same_zero_eV": -0.3}], "structure": {"about": "In Å, from the slab's nearest atom, with z along the outward normal.", "cell_ang": [[11.907, 0.0, 0.0], [-5.954, 8.42, 0.0], [0.0, 0.0, 23.0]], "adsorbate": ["F 0.41 0.00 2.51", "H 1.25 0.00 2.07"], "nearest_atoms_of_the_slab": ["Ru 0.00 0.00 0.00", "Ru 3.01 0.00 -0.05", "Al 1.51 -2.10 -0.06", "Al 1.51 2.10 -0.06", "Al -1.48 2.11 -0.05", "Al -1.48 -2.11 -0.06", "Al 1.49 0.00 -2.13", "Ru -2.98 0.00 -0.06", "Al 4.48 -2.12 -0.05", "Al 4.48 2.11 -0.05"]}}, "as_the_other_functionals_relaxed_it": {"rev-vdW-DF2": {"lattice_longer_by_percent": 0.5, "binding": "Its H is near enough to the surface's Ru for a long or partial bond.", "distance_from_its_H_to_Ru_ang": 2.44}, "vdW-DF2": {"lattice_longer_by_percent": 2.7, "binding": "No atom of it is within bonding distance of the surface, and it has no ordinary hydrogen bond.", "distance_from_its_H_to_Ru_ang": 2.71}}, "orbital_levels_from_the_vacuum_eV": {"about": "An empty level within 1.2 eV of the vacuum is left out.", "r²SCAN+rVV10": {"free_adsorbate": {"highest_filled": -10.07}}}, "runs_below": "They are those on the slab with its adsorbate, and any that ran out of memory. The references' had like inputs, and are left out with their warnings. The first steps were stopped after six on purpose, which the DFT code can call a failure.", "run_times": ["relaxations with a learned potential, and not DFT (66 atoms): 12 s on one shared H100.", "search for poses with the learned potential PET-MAD-S 1.6.0 and D3 (66 atoms): 523 s on 16 vCPUs (AMD EPYC).", "r²SCAN+rVV10 first steps from several poses in the DFT code, 4 runs (66 atoms): 216 to 822 s each on 8 vCPUs (AMD EPYC).", "r²SCAN+rVV10 relaxation, 2 runs (66 atoms): 160 to 198 s each on 8 vCPUs (AMD EPYC).", "r²SCAN+rVV10 forces at displaced structures, for vibrations, in the DFT code (66 atoms): 459 s on 8 vCPUs (AMD EPYC).", "r²SCAN+rVV10 single point, 3 runs (66 atoms): 320 to 407 s each on 8 vCPUs (AMD EPYC).", "rev-vdW-DF2 relaxation, 2 runs (66 atoms): 104 to 110 s each on 8 vCPUs (AMD EPYC).", "rev-vdW-DF2 single point, 2 runs (66 atoms): 52 to 62 s each on 8 vCPUs (AMD EPYC).", "vdW-DF2 relaxation, 2 runs (66 atoms): 120 to 303 s each on 8 vCPUs (AMD EPYC).", "vdW-DF2 single point, 2 runs (66 atoms): 95 to 103 s each on 8 vCPUs (AMD EPYC)."]}